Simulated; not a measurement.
{"subject": "Segregation of S in place of Al to the coincidence interface of RuAl(110) with Ta-terminated WC-type TaN(0001)", "series": ["Guests in place of Al at the coincidence interface of RuAl(110) with Ta-terminated WC-type TaN(0001), in which the guest changes", "S in place of Al at the interfaces of RuAl (CsCl type), in which the other material or the faces that meet changes"], "method": "Plane-wave PAW r²SCAN, at a cutoff of 510 eV, with no spin–orbit coupling, zero-point energy or entropy. The periodic cell has 284 sites and one guest for every 1.51 nm² of the interface, 10.3 Å from its images. Its size is fixed, and its second interface, whose atoms are held, is 13.0 Å away across the RuAl. The learned potential PET-MAD proposed forms at the interface from 56 starts. r²SCAN relaxed 7 of those forms, mostly the likeliest to be lowest. The perfect crystal, in a cell of 128 sites, was searched likewise. Throughout, the perfect crystal included, the guest replaces one Al atom. It may prefer another sort of site, which isn't compared here. A guest beside a vacancy wasn't tried, and a large one may lie lower there. Nor was it tried on the sites of the TaN or inside that, where it may lie lower. Relaxations ran to 0.015 eV/Å, looser than the program's default, on 3 k-points with a Gaussian smearing of 0.25 eV. Each energy is a single point on 18 k-points, at a smearing of 0.15 eV, with a search for lower electronic states, extrapolated to no smearing. In those the program solves a few k-points and interpolates to the rest, which isn't its default, and the search's trials take a coarser mesh. The other cells' meshes are about as dense. The other methods are such single points on r²SCAN's lowest structures, scaled to their own volume of RuAl: PBEsol (480 eV, lengths × 0.9975) and RPBE (480 eV, lengths × 1.0131). Neighbours are an element's atoms up to 1.25 times as far as its nearest. A segregation energy is a form's energy less that of the guest's lowest form in the perfect crystal, so a negative one means that the interface binds it. Whether the guest would dissolve or precipitate isn't tested.", "known_errors": "In our tests on 6 cases at interfaces, twice the area moved the lowest segregation energy by 0.04 eV on average (8% of the mean size, and at most 0.11 eV), and the change in the work of separation by 0.07 eV on average (8% of the mean size, and at most 0.18 eV). Harder searches on other potentials found a form over 0.05 eV lower, in the bulk or at the interface, in none of 20 random cases, and on the faces in 4 of 20. None of those tests had a compound wire or SiO2. ", "lab_check": "Too few measurements could be compared to pass or fail our segregation energies at interfaces. Against the only one, a loosely measured enthalpy at Al's interface with Al₂O₃, r²SCAN bound the guest too weakly, by 57% of the measured size.", "clean_interface": {"method": "r²SCAN", "surface_cells_of_wire_and_partner": [6, 10], "angle_between_their_shortest_lattice_vectors_deg": 24.7, "wire_strain_percent": 0, "partner_principal_strains_percent": [1.6, -0.5], "wire_thickness_A": 13.0, "partner_thickness_A": 11.1, "wire_atoms_in_a_full_layer": 24, "wire_atoms_added_at_the_interface": 0, "wires_outer_layers": [{"atoms": 24, "spacing_from_the_partners_first_layer_A": 2.37}], "pairs_across_the_interface": {"Al-N": {"shortest_A": 3.94}, "Al-Ta": {"shortest_A": 2.65, "within_3.49_A": {"pairs_per_nm2": 17.2, "mean_A": 2.93}}, "Ru-N": {"shortest_A": 3.7}, "Ru-Ta": {"shortest_A": 2.45, "within_3.79_A": {"pairs_per_nm2": 31.8, "mean_A": 3.04}}}, "work_of_separation_J_m2": 5.07, "work_of_parting_one_layer_within_the_wire_J_m2": 4.23, "found_by": "learned potentials' searches over translations and the number of the wire's formula units, with the lowest forms relaxed in r²SCAN. The orientation and termination were chosen, and the interface was kept sharp."}, "in_the_perfect_crystal": [{"form": "in place of Al", "r²SCAN": {"site_without_the_guest": {"neighbours": "8 Ru at a mean 2.58 Å and 6 Al at a mean 2.98 Å", "Voronoi_volume_A3": 13.3}, "guest_to_neighbours_A": {"Ru": [2.46, 2.46, 2.46, 2.47, 2.47, 2.47, 2.47, 2.47], "Al": [3.1, 3.1, 3.1, 3.1, 3.1, 3.1]}, "guest_Voronoi_volume_A3": 12.2, "largest_move_of_the_host_A": 0.12, "guest_Bader_charge_e": -0.6}}], "at_the_interface": [{"form": "in place of Al, 1.5 Å from the plane", "such_places_per_nm2": 1.32, "r²SCAN": {"site_without_the_guest": {"neighbours": "6 Ru at a mean 2.55 Å, 1 Ta at a mean 2.65 Å and 4 Al at a mean 2.87 Å", "Voronoi_volume_A3": 13.7}, "guest_to_neighbours_A": {"Ru": [2.25, 2.26, 2.36, 2.5, 2.55], "Ta": [2.47], "Al": [2.83, 3.02, 3.05, 3.06]}, "guest_Voronoi_volume_A3": 12.7, "largest_move_of_the_host_A": 0.22, "guest_Bader_charge_e": -0.77, "segregation_energy_eV": -1.13}}, {"form": "in place of Al, 1.5 Å from the plane", "such_places_per_nm2": 1.32, "r²SCAN": {"site_without_the_guest": {"neighbours": "6 Ru at a mean 2.54 Å, 1 Ta at a mean 2.66 Å and 4 Al at a mean 2.87 Å", "Voronoi_volume_A3": 13.8}, "guest_to_neighbours_A": {"Ru": [2.24, 2.27, 2.47, 2.55, 2.56, 2.6], "Ta": [2.48], "Al": [2.88, 2.95, 3.03, 3.07]}, "guest_Voronoi_volume_A3": 12.7, "largest_move_of_the_host_A": 0.22, "guest_Bader_charge_e": -0.77, "segregation_energy_eV": -0.87}}, {"form": "in place of Al, 3.3 Å from the plane", "such_places_per_nm2": 1.32, "r²SCAN": {"site_without_the_guest": {"neighbours": "8 Ru at a mean 2.64 Å and 6 Al at a mean 2.96 Å", "Voronoi_volume_A3": 13.7}, "guest_off_that_site_A": 0.41, "guest_to_neighbours_A": {"Ru": [2.28, 2.3, 2.39, 2.41, 2.43, 2.43], "Al": [2.82, 2.88, 3.16, 3.17, 3.19, 3.22]}, "guest_Voronoi_volume_A3": 12.8, "largest_move_of_the_host_A": 0.22, "guest_Bader_charge_e": -0.59, "segregation_energy_eV": 0.07}}, {"form": "in place of Al, 1.3 Å from the plane (the roomiest site)", "such_places_per_nm2": 1.32, "r²SCAN": {"site_without_the_guest": {"neighbours": "6 Ru at a mean 2.59 Å, 4 Ta at a mean 3.21 Å and 4 Al at a mean 2.99 Å", "Voronoi_volume_A3": 14.7}, "guest_to_neighbours_A": {"Ru": [2.29, 2.34, 2.41, 2.46, 2.48, 2.85], "Al": [2.86, 2.99, 3.1, 3.34], "Ta": [2.88, 2.98, 3.59]}, "guest_Voronoi_volume_A3": 13.6, "largest_move_of_the_host_A": 0.18, "guest_Bader_charge_e": -0.72, "segregation_energy_eV": 0.12}}, {"form": "in place of Al, 3.4 Å from the plane", "such_places_per_nm2": 1.32, "r²SCAN": {"site_without_the_guest": {"neighbours": "8 Ru at a mean 2.61 Å and 6 Al at a mean 2.98 Å", "Voronoi_volume_A3": 13.5}, "guest_to_neighbours_A": {"Ru": [2.29, 2.29, 2.43, 2.44, 2.45, 2.48, 2.83], "Al": [2.89, 2.89, 3.07, 3.12, 3.13, 3.43]}, "guest_Voronoi_volume_A3": 12.6, "largest_move_of_the_host_A": 0.18, "guest_Bader_charge_e": -0.6, "segregation_energy_eV": 0.16}}, {"form": "in place of Al, 1.3 Å from the plane", "such_places_per_nm2": 1.32, "r²SCAN": {"site_without_the_guest": {"neighbours": "6 Ru at a mean 2.58 Å, 3 Ta at a mean 3.07 Å and 4 Al at a mean 2.96 Å", "Voronoi_volume_A3": 14.5}, "guest_to_neighbours_A": {"Ru": [2.28, 2.3, 2.37, 2.38, 2.43, 2.82], "Al": [2.87, 2.99, 3.0, 3.1], "Ta": [2.97, 3.1, 3.59]}, "guest_Voronoi_volume_A3": 13.4, "largest_move_of_the_host_A": 0.29, "guest_Bader_charge_e": -0.64, "segregation_energy_eV": 0.27}}, {"form": "in place of Al, 3.3 Å from the plane (the tightest site)", "such_places_per_nm2": 1.32, "r²SCAN": {"site_without_the_guest": {"neighbours": "8 Ru at a mean 2.62 Å and 6 Al at a mean 2.96 Å", "Voronoi_volume_A3": 13.5}, "guest_off_that_site_A": 0.33, "guest_to_neighbours_A": {"Ru": [2.29, 2.31, 2.39, 2.43, 2.45, 2.48], "Al": [2.85, 2.96, 3.08, 3.08, 3.08, 3.29]}, "guest_Voronoi_volume_A3": 12.7, "largest_move_of_the_host_A": 0.19, "guest_Bader_charge_e": -0.59, "segregation_energy_eV": 0.36}}], "lowest_form": {"segregation_energy_eV": {"r²SCAN": -1.13, "PBEsol": -1.06, "RPBE": -1.11}, "agreement": "The methods agree on the sign. In r²SCAN, PBEsol and RPBE the interface binds the guest. They span 0.07 eV, or 6% of the largest."}, "cohesion": {"method": "The cell is parted between its two materials by 13 Å of vacuum, with a dipole correction, and relaxed. The change in the work of separation is the guest's energy on the faces less that in its lowest form at the interface (Rice and Wang's measure), so a positive one strengthens it and a negative one embrittles it. This is ideal brittle parting, with no plasticity, and it matters only as far as the guest gathers there. r²SCAN relaxed 2 of the potential's forms on the faces. The two materials stay joined at the cell's second interface.", "lab_check": "This sort missed its lab check, of the sign of a guest's effect on adhesion. With the guest in the lowest form that counted on either face, r²SCAN (in some cases r²SCAN+rVV10) had the right sign in 12 of 13 cases where it lowers a measured adhesion, and in 6 of 11 where it raises one (3 of 11 before we found values on oxides' faces unsound, and stopped counting them). With the guest kept on the wire's face those were 9 of 13 and 9 of 11. Most of the measurements are loose, and a bare face can be far more reactive than a real one.", "doubts": ["Some of these results are doubtful; see the notes after them."], "with_the_guest_on_the_face_of_the_wire": {"form": "in place of Al, 0.1 Å beneath the outermost plane of the face of RuAl", "r²SCAN": {"site_without_the_guest": {"neighbours": "6 Ru at a mean 2.57 Å and 4 Al at a mean 2.96 Å"}, "guest_to_neighbours_A": {"Ru": [2.39, 2.39, 2.43, 2.44, 2.46, 2.46], "Al": [2.97, 2.97, 3.14, 3.14]}, "largest_move_of_the_host_A": 0.16, "guest_Bader_charge_e": -0.63, "change_in_work_function_eV": -0.06, "segregation_energy_eV": -1.47}, "change_in_work_of_separation_eV_per_guest": {"r²SCAN": -0.34, "PBEsol": -0.27, "RPBE": -0.36}, "at_this_coverage": {"r²SCAN": {"J_m2": -0.04, "percent_of_the_clean_work": -0.7}}, "agreement": "The methods agree on the sign. In r²SCAN, PBEsol and RPBE it lowers the work of this parting, which isn't the easiest. They span 0.09 eV, or 25% of the largest."}, "with_the_guest_on_the_face_of_the_other_material": {"form": "1.8 Å beyond the outermost plane of the face of TaN, with one Al site left empty on the other face", "r²SCAN": {"site_without_the_guest": {"neighbours": "6 Ru at a mean 2.57 Å and 4 Al at a mean 2.96 Å"}, "guest_to_neighbours_A": {"Ta": [2.46, 2.47, 2.47], "N": [3.17]}, "largest_move_of_the_host_A": 0.31, "guest_Bader_charge_e": -1.05, "change_in_work_function_eV": 0.02, "segregation_energy_eV": -2.17}, "change_in_work_of_separation_eV_per_guest": {"r²SCAN": -1.04, "PBEsol": -0.48, "RPBE": -1.13}, "at_this_coverage": {"r²SCAN": {"J_m2": -0.11, "percent_of_the_clean_work": -2.2}}, "agreement": "The methods agree on the sign. In r²SCAN, PBEsol and RPBE it lowers the work of separation of the interface. They span 0.65 eV, or 58% of the largest."}, "notes_on_the_results": {"doubts": ["In r²SCAN, on the faces, the cell without the guest is magnetic, which may be an artefact.", "In r²SCAN, on the faces, the final single point has forces of up to 0.53 eV/Å, so the form may lie somewhat lower.", "The clean RuAl parts more easily within itself, so this isn't where the joint would break, and its own atoms may also gain by staying on the other face."]}}, "structure": {"about": "The lowest form at the interface, relaxed in r²SCAN, in Å, from the guest outwards. The interface is normal to z.", "cell": [[5.965, 8.436, 0.0], [-11.931, 8.436, 0.0], [0.605, -0.431, 24.019]], "atoms": "S 0.00 0.00 0.00; Ru -1.43 -0.12 -1.73; Ru 1.46 -0.16 -1.72; Ru 1.39 1.86 0.43; Ta -0.24 -0.25 2.44; Ru -1.44 2.00 0.43; Ru 1.19 -2.24 0.35; Al 0.03 2.04 -1.96; Ru -1.61 -2.34 0.46; Al -0.03 -2.30 -1.96; Al -3.04 -0.12 0.24; Al 3.03 -0.30 0.27; Ta 0.02 2.67 2.64; Ta 2.46 1.02 2.66; Ta 2.14 -1.96 2.63; Al 0.04 -0.12 -3.98; Al -2.91 2.03 -1.87; Ta -2.73 1.40 2.62; Al 2.95 1.97 -1.92; Al 0.05 4.10 0.19; Al -2.95 -2.24 -1.88; Al 3.02 -2.23 -1.81; Ta -0.54 -3.20 2.67; Ta -2.97 -1.58 2.63; N 0.69 1.12 4.06; N 0.40 -1.81 4.06; Al -0.06 -4.50 0.23; N -2.00 -0.15 4.04; Ru 4.23 1.92 0.36; Ru -1.45 1.98 -3.99; Ru 1.54 1.97 -4.00; Ru -1.40 4.12 -1.92; Ru -4.36 -0.10 -1.92; Ru 1.48 4.11 -1.93; Ru 1.54 -2.20 -3.96; Ru -1.46 -2.21 -3.99; Ru -4.32 2.06 0.42; Ru 4.48 -0.10 -1.81; Ru 1.51 -4.32 -1.80; Ru -1.46 -4.38 -1.88; Ru -4.46 -2.19 0.42; Al -2.93 -0.11 -4.04; Al 3.02 -0.11 -3.99; Al 2.94 4.07 -0.04; Al -2.88 4.16 -0.03; Ru 4.63 -2.23 0.48; N 3.07 -0.56 4.14; Al 3.02 -4.25 0.20; N -1.73 2.78 4.08; Ta 2.69 3.96 2.58; Ta 4.72 -0.68 2.66; Ta -0.32 -0.28 5.47; Ta -2.45 4.31 2.59; N -2.29 -3.09 4.09; Al 0.04 4.10 -4.07; N 3.39 2.39 4.09; Ta 1.73 -4.90 2.65; N 0.97 4.07 4.08; Al -5.89 -0.05 -0.03; Al 0.05 -4.32 -4.01; Ta -5.43 0.09 2.59; Al 6.03 -0.07 0.19; Ta 2.36 0.98 5.52; N 2.75 -3.54 4.13; Ta -0.03 2.66 5.50; Ta 5.12 2.26 2.65; Ta 0.25 5.62 2.62; N -4.43 1.50 4.09; Ta 2.06 -1.98 5.52; Ru -4.40 2.02 -3.97; Ta -2.73 1.38 5.50; Ru -1.43 -0.12 -6.13; Ru 1.54 -0.10 -6.13; N 0.08 -4.78 4.15; Ru 4.51 2.00 -3.97; Ru -4.41 4.15 -1.89; Ru -4.43 -2.22 -3.99; Ta 4.41 -3.74 2.65; Ru 4.53 -2.19 -3.93; N -4.71 -1.44 4.08; Ru -1.35 6.26 0.43; Al 0.05 1.99 -6.11; Ta -0.62 -3.24 5.52; Al -2.93 4.13 -4.01; Ta -3.01 -1.55 5.50; Al -5.85 2.03 -1.89; Al 3.03 4.10 -4.03; Ru 4.54 -4.28 -1.82; Al 0.05 -2.21 -6.11; Al 0.07 6.26 -1.87; Ta -5.19 2.97 2.65; Al 3.02 -4.30 -3.95; Al 6.00 1.98 -1.81; Ru 1.61 -6.43 0.48; Al 6.04 -2.16 -1.80; Al -2.94 1.99 -6.10; N 0.66 1.11 6.94; N 5.74 0.68 4.14; Al 3.03 -2.19 -6.05; Al 3.03 2.00 -6.13; Al -5.91 -0.09 -4.00; Al -2.94 -2.23 -6.11; Al -2.87 6.25 -1.90; N 5.38 -2.30 4.13; Al -5.76 4.27 0.21; N -1.46 5.72 4.09; N 0.36 -1.83 6.95; Al 6.01 -0.08 -3.95; N -2.02 -0.15 6.94; Ta 2.66 3.94 5.49; Al 3.05 -6.38 -1.79; Ta 4.73 -0.73 5.54; N -4.15 4.44 4.09; Ta -2.44 4.32 5.50; Ru -7.16 2.15 0.36; Ru -1.46 4.10 -6.12; Ru -1.42 6.24 -3.98; Ru 1.55 4.09 -6.14; Ru -4.44 -0.11 -6.11; Ru 4.53 -0.09 -6.10; Ru -4.17 6.36 0.36; Ru 1.55 -4.30 -6.10; N 3.04 -0.58 6.97; Ta 1.75 -4.95 5.54; Ru -7.40 -0.06 -1.89; Ru -1.44 -4.32 -6.14; Ru 1.55 -6.41 -3.93; N -1.73 2.79 6.95; Ta -5.42 0.10 5.50; Ru 7.53 -0.07 -1.83; Ta 5.04 2.24 5.53; Ta 0.26 5.60 5.51; Ta 7.39 0.48 2.65; Ta 7.00 -2.48 2.65; N -2.32 -3.10 6.94; Ta -2.21 7.18 2.65; Ta 4.42 -3.70 5.54; N 2.39 -6.51 4.13; N 3.34 2.39 6.95; N 0.96 4.07 6.95; Ta -5.13 3.05 5.53; N -7.13 0.22 4.09; Al -5.92 4.13 -3.98; Ta 4.02 -6.70 2.65; Al 0.04 -0.14 -8.28; N 2.73 -3.55 6.98; N -4.42 1.51 6.96; Ta -0.33 -0.28 8.37; N 5.08 -5.28 4.13; N 0.06 -4.80 6.97; N -4.71 -1.42 6.95; Ru -1.45 1.96 -8.22; Ru -4.42 4.12 -6.10; Ru -4.43 6.25 -3.94; Ru -7.41 2.03 -3.93; Ru 1.52 1.99 -8.28; Ru 1.57 -2.19 -8.24; Al -5.92 2.02 -6.02; Ru -1.46 -2.23 -8.27; Al 0.05 6.21 -6.09; Ru 4.53 -4.30 -6.07; Al -2.99 -0.13 -8.19; Al -8.76 0.06 0.21; Ta 2.35 0.98 8.39; Al 6.02 2.03 -6.05; Ta -0.03 2.67 8.38; Al 3.06 -0.06 -8.26; Al 6.02 -2.19 -6.05; Ta 2.04 -2.00 8.40; Ta -2.72 1.40 8.41; Ta -0.63 -3.24 8.39; Ta -3.01 -1.55 8.38; N 5.72 0.67 6.98; N 8.06 -1.06 4.12; N -1.43 5.73 6.96; N 5.42 -2.30 6.98; Al -2.94 6.24 -6.02; Al -0.02 4.09 -8.19; N -4.13 4.46 6.97; Ta 7.40 0.52 5.54; Al 0.08 -4.28 -8.26; Al 3.04 -6.41 -6.04; Ta 7.10 -2.44 5.54; Ta -2.15 7.27 5.53; Ru -4.49 2.00 -8.17; Ru 4.53 -2.17 -8.17; Ta 4.11 -6.66 5.54; Ru -7.41 -0.10 -6.10; Ru -4.43 -2.26 -8.22; Ru 4.56 2.03 -8.24; Ta 2.66 3.94 8.38; Al -2.96 4.08 -8.22; Ru 7.51 -0.08 -6.08; Ta 4.71 -0.75 8.42; Al -2.94 8.35 -3.99; Al 3.02 4.08 -8.28; Al 3.10 -4.30 -8.17; Ta -2.43 4.34 8.40; N 2.43 -6.51 6.98; N 0.68 1.14 9.77; Ta 1.73 -4.97 8.42; N -7.11 0.24 6.97; N 0.36 -1.83 9.80; Ta -5.41 0.12 8.40; N -1.98 -0.13 9.81; Ta 5.02 2.22 8.41; Ta 0.27 5.62 8.41; N 5.11 -5.25 6.98; Al -5.94 -0.14 -8.22; Al 6.08 -0.08 -8.17; Ta 4.41 -3.70 8.42; N 2.99 -0.59 9.82; Ta -5.12 3.06 8.42; N -1.70 2.82 9.82; Ru -1.51 6.22 -8.17; Ru 1.55 -6.39 -8.17; Al -0.07 1.82 -10.33; N -2.30 -3.07 9.77; Al 0.08 -2.20 -10.27; Ru -1.72 -0.22 -10.47; N 3.35 2.39 9.80; N 1.00 4.09 9.81; Al -3.01 1.96 -10.06; Ru 1.61 -0.11 -10.57; N 8.10 -1.03 6.98; N 2.69 -3.59 9.83; N -4.40 1.53 9.84; Al 3.06 2.02 -10.27; Al -5.90 4.16 -8.20; N 0.01 -4.81 9.82; Al 3.17 -2.06 -10.28; N -4.68 -1.40 9.82; Al -3.05 -2.40 -10.33; Ru -4.38 6.23 -8.15; Ru -7.36 2.02 -8.15; Ta 7.40 0.52 8.42; Ta -0.26 -0.24 11.27; Ru 1.27 4.00 -10.47; Ta 7.10 -2.44 8.44; Ta -2.14 7.27 8.42; N 5.68 0.63 9.83; Ru 1.80 -4.20 -10.42; Ru -1.57 4.03 -10.53; Ru 4.78 0.02 -10.42; N 5.40 -2.31 9.86; Ru -4.55 -0.18 -10.53; N -1.42 5.75 9.84; Ru -1.37 -4.33 -10.57; Ta 4.12 -6.66 8.44; Ta 2.32 1.02 11.28; N -4.12 4.45 9.85; Ta 0.06 2.72 11.25; Ta 2.02 -2.04 11.30; Ta -2.68 1.42 11.32; Ta -2.93 -1.50 11.25; Ta -0.66 -3.20 11.28; Al -0.03 6.18 -10.06; Al 6.06 -2.17 -10.05; Al -5.92 2.01 -10.28; Al 0.19 -6.27 -10.28; N 2.41 -6.53 9.86; Al -2.92 8.37 -8.20; Ru -4.44 4.15 -10.51; N -7.10 0.24 9.85; Ta 4.61 -0.79 11.30; Ru 4.62 -4.28 -10.51; Ta 2.73 3.98 11.27; N 5.11 -5.25 9.85; Al 3.07 -6.39 -10.05; Ta -2.37 4.32 11.29; Al -2.93 6.23 -10.28; Ta 1.63 -5.00 11.30; Ta -5.35 0.10 11.29; Ta 5.00 2.18 11.30; Ta 0.30 5.63 11.32; Ta 4.36 -3.79 11.30; Ta -5.11 3.08 11.31; N 8.09 -1.03 9.85; Ru -7.42 -0.07 -10.51; Ru 7.60 -0.07 -10.51; Ta 7.34 0.43 11.30; Ta 7.10 -2.45 11.35; Ta -2.13 7.30 11.31; Ta 4.12 -6.67 11.35"}, "run_times": ["relaxations with the learned potential PET-MAD, which propose the guest's sites, 3 runs (128 to 284 atoms): 39 to 705 s each on 16 vCPUs (AMD EPYC, Intel Xeon).", "r²SCAN relaxation, 2 runs (128 atoms): 128 to 152 s each on 8 vCPUs (AMD EPYC).", "r²SCAN single point, with a search for lower electronic states, in the DFT code, 13 runs (128 to 284 atoms): 35 to 518 s each on one H200.", "PBEsol stresses of the perfect crystal, for its lattice, in the DFT code (2 atoms): 5 s on 16 vCPUs (AMD EPYC).", "PBEsol single point, with a search for lower electronic states, in the DFT code (128 atoms): 131 s on 16 vCPUs (AMD EPYC).", "PBEsol single point, with a search for lower electronic states, in the DFT code, 6 runs (128 to 284 atoms): 22 to 101 s each on one H200.", "RPBE stresses of the perfect crystal, for its lattice, in the DFT code (2 atoms): 5 s on 16 vCPUs (AMD EPYC).", "RPBE single point, with a search for lower electronic states, in the DFT code (128 atoms): 193 s on 16 vCPUs (AMD EPYC).", "RPBE single point, with a search for lower electronic states, in the DFT code (128 atoms): 24 s on one H100.", "r²SCAN relaxation, 5 runs (284 atoms): 19 to 63 s each on one H200.", "r²SCAN relaxation, 8 runs (284 atoms): 721 to 1,917 s each on 16 vCPUs (AMD EPYC, Intel Xeon).", "RPBE single point, with a search for lower electronic states, in the DFT code, 5 runs (284 atoms): 50 to 143 s each on one H200."]}